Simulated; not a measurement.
{"formula": "ScTiAg4", "space_group": "P4/mmm", "property": "altermagnetism and spin splitting", "method": {"name": "r²SCAN", "program": "dft", "known_error": "Its classing of a given order agreed with a second analysis for all 137 antiferromagnets in our tests, so it is as sure as the calculated order and structure."}, "notes": ["The remaining notes are on the crystal's structure and ground state.", "r²SCAN can give a metal moments that are too large, or that the real one lacks, and can choose the wrong order."], "values": {"is_altermagnet": false, "largest_spin_moment_within_a_sphere_μB": 0.73}, "structure": {"cell": {"a": 3.464, "c": 8.865}, "sites": [["Sc", "1a", 0, 0, 0], ["Ti", "1d", 0.5, 0.5, 0.5], ["Ag", "2g", 0, 0, 0.3374], ["Ag", "2h", 0.5, 0.5, 0.1721]], "relaxed_in": "r²SCAN", "starting_structure": "a calculated one from the Open Quantum Materials Database"}, "ground_state": {"method": "r²SCAN", "program": "dft", "energy_above_hull_meV_per_atom": 51, "magnetic_order": "antiferromagnetic"}, "notes_on_the_results": {"notes": ["In the calculated order, spins are parallel out to 7.75 Å, and opposed in all of the Ti–Ti pairs at 8.87 Å and in all at 9.52 Å. The real crystal's pattern can be another.", "It isn't an altermagnet, since a translation takes one spin's atoms to the other's, which makes the two spins' bands the same at every k-point. None of the orders that were searched is one."]}}